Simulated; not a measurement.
{"formula": "C2H4N6O", "space_group": "Pnn2", "property": "refractive index and optical absorption", "method": {"name": "r²SCAN+rVV10 by independent particles, moved to HSE06's gap, without excitons, local fields, phonons or spin–orbit coupling", "program": "dft", "known_error": "In our tests on three crystals of molecules or rare-gas atoms the refractive index was 6 to 9% too high, partly because their relaxed cells are denser than the measured ones."}, "notes": ["Local fields, which are strong in a molecule or a molecular ion, would lower the index most along its bonds, and can halve the birefringence, though they hardly changed a carbonate's.", "The onsets rest on HSE06's gap, which is too narrow in such crystals, and leave out excitons, which lower a real edge and so take back much of that error, or reverse it. In our two tests, that gap lay 0.3 and 0.4 eV above the measured edge of absorption.", "Coordinates of k are in the reciprocal axes of the conventional cell.", "The remaining notes are on the crystal's structure and ground state.", "In a crystal of molecules, the gap in r²SCAN+rVV10 was typically 35 to 45% narrower than by G₀W₀ in our tests."], "values": {"refractive_index_at_long_wavelengths": 1.69, "electronic_permittivity": 2.85, "refractive_index_at_589_nm": 1.71, "refractive_index_at_589_nm_by_polarisation": {"along a": 1.78, "along b": 1.72, "along c": 1.64}, "birefringence_at_long_wavelengths": 0.127, "birefringence_at_589_nm": 0.137, "abbe_number": 38, "onset_of_direct_absorption_at_1_per_μm_eV": 5.43, "onset_above_band_gap_eV": 0.49, "onset_of_direct_absorption_at_10_per_μm_eV": 5.48, "direct_absorption_at_589_nm_per_μm": 0, "efficiency_of_an_ideal_solar_cell_0.5_μm_thick_by_direct_absorption_percent": 0.0}, "structure": {"cell": {"a": 10.138, "b": 11.963, "c": 4.071}, "sites": [["C", "4c", 0.0263, 0.2167, 0], ["C", "4c", 0.2457, 0.5453, 0.2924], ["H", "4c", 0.0365, 0.092, 0.337], ["H", "4c", 0.1228, 0.8593, 0.2444], ["H", "4c", 0.1605, 0.494, 0.3635], ["H", "4c", 0.1783, 0.6631, 0.6395], ["O", "4c", 0.1734, 0.0179, 0.5851], ["N", "4c", 0.0245, 0.8584, 0.2024], ["N", "4c", 0.0323, 0.6968, 0.8523], ["N", "4c", 0.0618, 0.3543, 0.6696], ["N", "4c", 0.1543, 0.2183, 0.9043], ["N", "4c", 0.1735, 0.3058, 0.6935], ["N", "4c", 0.25, 0.1418, 0.9675]], "relaxed_in": "r²SCAN+rVV10", "starting_structure": "a measured one from the Crystallography Open Database"}, "ground_state": {"method": "r²SCAN+rVV10", "program": "dft", "energy_above_hull_meV_per_atom": 312, "magnetic_order": "none"}, "notes_on_the_results": {"notes": ["Every transition is moved up by 1.12 eV, which makes the least direct gap 5.36 eV, as in HSE06. The band gap in HSE06 is 4.94 eV, and without phonons nothing is absorbed between the two.", "The transition across r²SCAN+rVV10's least direct gap, at the zone-boundary point k = (0.5, 0.5, 0.5), is forbidden or nearly so: its Kane energy 2|p|²/m is under 0.01 eV. The first transition at that point whose mean Kane energy is 1 eV or more lies 1.47 eV higher.", "Some polarisation reaches 1 per μm at 5.42 eV, and at 5.53 eV all of them do, a spread of 0.11 eV. By axis, it is first reached at 5.42 eV along a, 5.53 eV along b and 5.52 eV along c.", "Up to 12 eV, the mean ε₂, smoothed by 0.1 eV, has 6 peaks, of which the lowest in energy and the most prominent are 2.6 at 5.7 eV, 3.5 at 7.3 eV, 2.4 at 8.2 eV and 2.3 at 8.9 eV."]}, "run_times": {"this_property": ["HSE06 single point with band energies (52 atoms, 12 k-points, bands at 4 k-points): 38 s on 16 vCPUs (Intel Xeon).", "r²SCAN+rVV10 single point with independent-particle optics (52 atoms, 40 k-points, 20-point k-mesh for the optics, 218 bands, k·p interpolation between the k-points): 49 s on 16 vCPUs (Intel Xeon).", "r²SCAN+rVV10 single point with independent-particle optics (52 atoms, 40 k-points, 1 k-point for the optics, 78 empty bands): 29 s on 16 vCPUs (AMD EPYC).", "Together these used 31 vCPU-minutes."]}}